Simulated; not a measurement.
{"fragment": "Ru(dmbd)", "formula": "RuC6H10", "abbreviations": {"dmbd": "2,3-dimethylbutadiene, C6H10"}, "face": "CsCl-type RuSi(110)", "about": "Part of a network of reactions for the thermal atomic layer deposition of RuSi on itself. The slab was cut from the crystal at rev-vdW-DF2's lattice (a = 2.931 Å), and is 6.3 Å thick, with its lowest 50% of atoms held and Ru and Si outermost. In rev-vdW-DF2 it had the lowest surface energy of 8 endings of 5 low-index faces that aren't polar, each in its smallest cell, at chemical potentials midway between those of the film's equilibria with its two neighbouring solids. In rev-vdW-DF2's tests of this slab with Cl, CO and an adatom, a finer k-mesh than the energies' moved an energy of adsorption by up to 0.03 eV (1.5%), a wider cell (where the site was the same) by 0.02 eV (1.1%), and more held layers by 0.04 eV (2.2%), where the percentages are of those energies' mean size. The film is taken to be this form of the crystal, though it may grow in another, or be amorphous.", "method": "Plane-wave PAW DFT. rev-vdW-DF2 made the structures and vibrations, from starts that learned potentials proposed, and r²SCAN+rVV10, optB88-vdW and RPBE are single points on those structures. optB88-vdW is close kin to rev-vdW-DF2, so their agreement shows little, and RPBE has no dispersion, so it binds large fragments too weakly. A star marks what is adsorbed. Each fragment is alone in its cell on a clean face, where a film that grows is crowded and rough. Energies are electronic, with no zero-point energy unless they say so. The slab is Ru32Si32, with its lowest 32 atoms held, in a cell of 0.97 nm² by 25 Å, with a dipole correction. Its k-mesh is 2×2 shifted for structures and 3×3 for energies, which are extrapolated from a Gaussian smearing of 0.2 eV. Each energy had a search for lower electronic states. rev-vdW-DF2's also tested for a magnet, and the other methods have spin only where it found one. Free molecules and solids were relaxed in rev-vdW-DF2 too, in cells and meshes of their own, and each method has one cutoff for them and the slab. Atoms count as bonded within 1.22 times the sum of their covalent radii plus 0.1 Å, and hollows of different stacking aren't told apart. Wavenumbers are with the slab held still, so by the reduced mass the stretch of a bond to one of its atoms is too low, by up to about half where that atom is much the lighter.", "search": "The learned potential PET-MAD relaxed 112 starts, which were made by docking it at random sites. It then tried 96 changes to the lowest. Another learned potential relaxed 144 more starts. DFT relaxed 3 of the proposed structures.", "known_errors": ["Against 9 binding energies of H, O and small molecules on Ru, Rh and Ir, derived from measurements, the mean absolute error was 0.33 eV (29% of the mean size) in rev-vdW-DF2, 0.49 (43%) in r²SCAN+rVV10, 0.33 (29%) in optB88-vdW and 0.29 (25%) in RPBE. In rev-vdW-DF2, all of them were too strong. RPBE's error is mostly that of NH₃ and two alkanes, which it binds too weakly or not at all. In rev-vdW-DF2, 7 differences between them of over 0.2 eV (0.61 on average) were 25% off, and 100% had the right sign. So rev-vdW-DF2 missed our pass mark (0.2 eV and 25%, with differences under 50% off and 85% right in sign). Trends between faces are barely tested. No measured case had a halogen, a precursor or a large ligand, or was on Mo or a compound.", "In all 26 whole reactions that were checked against tabulated enthalpies (of metal halides, carbonyls and RuO₄), all four methods put the way from the gaseous precursor to the film too far uphill, by a mean 1.6 to 1.9 eV a molecule (47% to 57% of the mean size). Their spread doesn't show this error, and how it's shared among the steps is unknown.", "A random 75 early fragments were searched again, about three times as hard and from another seed. In rev-vdW-DF2 that found a state over 0.1 eV lower (3% of a mean formation energy) in 6 of them, by at most 0.8 eV. The larger ones among them had had about 50 to 65 starts on PET-MAD, where later ones have 112."], "first_starts_that_became_something_else_on_PET-MAD": {"RuH(CH3C(CH2)C(CH2)CH2)*": 2}, "formation_energy_eV": {"reaction": "Ru(solid) + 6 CH4(g) → Ru(dmbd)* + 7 H2(g)", "rev-vdW-DF2": 5.04, "r²SCAN+rVV10": 5.48, "optB88-vdW": 4.92, "RPBE": 6.71, "range": "1.79 eV, 32% of their mean size (0.56 eV without RPBE)", "signs": "agree"}, "in_rev-vdW-DF2": {"bonded": "Ru to 2 Ru and 2 Si", "bonds_to_the_slab_Å": {"Ru1–Si(s)": [2.28, 2.4], "Ru1–Ru(s)": [2.52, 3.03]}, "own_bonds_Å": {"Ru1–C2": 2.17, "Ru1–C5": 2.23, "C2–C5": 1.43, "C5–C6": 1.5, "Ru1–C10": 2.25, "C5–C10": 1.43, "Ru1–C11": 2.19, "C10–C11": 1.43, "C10–C14": 1.5}, "bader_charge_e": -0.28, "bader_charges_e": {"Ru1": -0.12, "C2": -0.15, "C5": -0.07, "C6": 0.03, "C10": -0.06, "C11": -0.14, "C14": 0.03}, "work_function_eV": {"clean": 5.14, "with_it": 4.26}, "d_band_centre_of_the_bonded_atoms_when_clean_eV": -1.33, "largest_move_of_a_slab_atom_Å": 0.27, "wavenumbers_cm-1": "37 57 69 107 121 158 159 162 184 222 310 344 362 420 437 464 484 567 696 714 734 868 890 910 968 977 985 1002 1009 1170 1252 1322 1358 1362 1390 1412 1421 1443 1449 1455 1462 2922 2928 2989 2992 3012 3019 3025 3026 3093 3107", "poses_and_their_eV_above_it_on_the_structures_mesh": [["Ru to 2 Ru and 2 Si", 0.0], ["Ru to 2 Ru and 2 Si", 0.18]], "structure_Å": "Ru1 0.00 0.00 1.65; C2 0.68 -1.01 3.45; H3 1.07 -2.03 3.39; H4 1.37 -0.29 3.90; C5 -0.74 -0.86 3.57; C6 -1.62 -2.07 3.72; H7 -2.55 -1.99 3.14; H8 -1.09 -2.97 3.38; H9 -1.88 -2.20 4.78; C10 -1.29 0.46 3.44; C11 -0.39 1.53 3.16; H12 0.59 1.60 3.65; H13 -0.82 2.50 2.91; C14 -2.77 0.71 3.50; H15 -3.09 0.78 4.55; H16 -3.36 -0.08 3.02; H17 -3.02 1.67 3.01; Si(s) -1.29 -1.01 0.07; Si(s) 0.68 1.68 0.07; Ru(s) -1.93 1.51 -0.13; Ru(s) 1.56 -0.89 -0.12"}, "run_times": ["a search for a fragment's poses with the learned potential PET-MAD (81 atoms): 571 s on 16 vCPUs (AMD EPYC).", "relaxations with a learned potential, and not DFT (81 atoms): 34 s on one shared H100.", "rev-vdW-DF2 relaxation of a slab, 4 runs (64 to 81 atoms): 22 to 678 s each on 16 vCPUs (AMD EPYC, Intel Xeon).", "rev-vdW-DF2 single point on a slab, with a search for lower electronic states, 3 runs (64 to 81 atoms): 13 to 168 s each on 16 vCPUs (AMD EPYC).", "r²SCAN+rVV10 single point on a slab, with a search for lower electronic states, 2 runs (64 to 81 atoms): 79 to 158 s each on 16 vCPUs (AMD EPYC, Intel Xeon).", "optB88-vdW single point on a slab, with a search for lower electronic states, 2 runs (64 to 81 atoms): 22 to 40 s each on 16 vCPUs (AMD EPYC).", "RPBE single point on a slab, with a search for lower electronic states, 2 runs (64 to 81 atoms): 19 to 68 s each on 16 vCPUs (AMD EPYC, Intel Xeon).", "rev-vdW-DF2 force constants of an adsorbate by finite differences in the DFT code, 3 runs (81 atoms): 277 to 377 s each on 16 vCPUs (AMD EPYC)."]}